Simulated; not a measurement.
{"formula": "LiCu2AsSe4", "space_group": "I-42m", "property": "effective masses", "method": {"name": "r²SCAN without spin–orbit coupling or phonons, as the bare bands' conductivity masses, averaged over each edge's carriers at 300 K", "program": "The DFT code and BoltzTraP2 26.3.1"}, "notes": ["A carrier's mass is the harmonic mean over directions.", "The distance to the next band is the least at one k-point, among the states within 0.1 eV of the edge.", "A density-of-states mass gives the effective density of states at 300 K, and can lie under the conductivity mass where a band isn't parabolic.", "The remaining notes are on the crystal's structure and ground state.", "r²SCAN puts Cu's and Ag's filled d levels too high, so such a compound's gap is typically 0.6 to 1.1 eV too narrow, and can close."], "caution": "Some of these results are doubtful; see the notes after them.", "structure": {"cell": {"a": 5.751, "c": 10.728}, "sites": [["Li", "2a", 0, 0, 0], ["Cu", "4d", 0, 0.5, 0.25], ["As", "2b", 0, 0, 0.5], ["Se", "8i", 0.2364, 0.2364, 0.3672]], "relaxed_in": "r²SCAN", "starting_structure": "a calculated one from the Alexandria database"}, "values": {"electron_mass_mₑ": 0.31, "electron_masses_by_direction_mₑ": {"in the ab plane": 0.32, "along c": 0.3}, "electron_density_of_states_mass_mₑ": 0.22, "effective_density_of_conduction_states_at_300_K_per_cm3": 2.7e+18, "conduction_bottom_at": "Γ", "distance_to_the_next_conduction_band_eV": 1.42, "hole_mass_mₑ": 0.65, "hole_masses_by_direction_mₑ": {"in the ab plane": 0.67, "along c": 0.63}, "hole_density_of_states_mass_mₑ": 1.4, "effective_density_of_valence_states_at_300_K_per_cm3": 4.2e+19, "valence_top_at": "Γ", "distance_to_the_next_valence_band_eV": 0.0}, "ground_state": {"method": "r²SCAN", "program": "dft", "energy_above_hull_meV_per_atom": 11, "magnetic_order": "none"}, "notes_on_the_results": {"notes": ["The gap of these bands, 0.23 eV, is well under HSE06's with spin–orbit coupling, 0.84, so a light band's mass is probably too light."], "on_the_method": {"known_error": "These bands' gap is far from HSE06's, which our tests don't cover, and a light band's mass can then be off by a factor of two or more."}}, "run_times": {"this_property": ["r²SCAN single point with band energies (8 atoms, 147 k-points, bands at 38 k-points): 41 s on 4 vCPUs (Intel Xeon).", "r²SCAN single point with band energies, 5 runs (8 atoms, 147 k-points): from 16 s (bands at 176 k-points) to 37 s (bands at 320 k-points) on 16 vCPUs (Intel Xeon), summing to 2.1 min.", "BoltzTraP2, band interpolation and Boltzmann transport (8 atoms, 4 bands, 694 irreducible k-points): 21 s on 4 vCPUs (AMD EPYC).", "Together these used 39 vCPU-minutes."]}}